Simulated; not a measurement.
{"material": "amorphous B₂Si₂O₇ on SiGe", "family": "amorphous insulators on silicon, germanium and other cubic channels", "design": {"channel": "SiGe", "host": "B", "guest": "Si", "share": 0.5, "nitrogen": 0}, "what": "one periodic stack of amorphous B₂Si₂O₇ and SiGe(001), with two interfaces", "formula": "B26Ge44O107Si70", "method": "A stack is periodic, with two abrupt interfaces on SiGe(001), and has no native oxide, interlayer, hydrogen or fixed charge. The insulator has just enough extra anions to take the electrons of the faces' cut bonds. The channel is an unstrained, ordered cell of eight atoms, and not a random alloy. The insulator was melted and quenched between the faces by the learned potential PET-MAD, with every mass set to 25 u, under restraints that keep the channel whole, its back bonds free of anions, the anions apart and the film unpolarised. Then r²SCAN relaxed it for up to about eight steps at one k-point, with the channel's inner planes held, and lined up the two sides by the potentials at their atoms. The insulator's edges are medians over 6 cells of the glass alone, which PET-MAD quenched and r²SCAN relaxed. They are from PBE0 with 1/ε∞ of exact exchange, in one snapshot of PET-MAD's zero-point and 300 K vibrations. The channel's edges are HSE06's at r²SCAN's lattice, with the valence edge raised as spin–orbit coupling raises r²SCAN's. The code is our DFT code, but for the channel's lattice and spin–orbit shift and the glass's ε∞, which are VASP's.", "check_against_measurements": {"summary": "This method failed its check, against internal photoemission from one group on 12 channels and photoemission from seven groups on silicon. Between channels, a change in the insulator's conduction edge over the channel's valence edge was 0.68 eV off (root mean square), where 0.5 was allowed and predicting no change gives 0.70. A change of insulator was 0.69 eV off for electrons, against 0.64, and 0.87 for holes, against 0.92. Without silica, both were about twice as far off as predicting no change. Against internal photoemission, the conduction edges of insulators other than silica lay 0.5 eV too low on silicon, on average, and 0.5 eV too high on germanium. Barriers for holes were 0.7 eV too high on average, and Al₂O₃'s and HfO₂'s on silicon 0.9 to 2.3 eV too high. Nine of the alloy channels weren't compared, SiGe among them. The channel's gap, which the barrier for electrons subtracts, is unchecked, as are the density, the permittivity and the bonds.", "properties": {}}, "caveats": ["The potential feels no long-range field, and it sets where the ions near the interface end up, and so the interface's dipole. Melting eight pairs again in r²SCAN moved their mean barriers by up to 0.7 eV, and the standard errors leave that out.", "A stack has a gap if r²SCAN gives it over 0.3 eV at its one k-point. The others are averaged in, and the mean is unsound if they are the majority.", "By our own rule, a cell is partly crystallised if its cations' strongest Bragg peak is over half a perfect crystal's. Glassy ones have 0.15 to 0.4 of it, and some lie between.", "The hybrid's gaps of these glasses can miss those of real films by about 2 eV either way. Silica's is 9.9 eV against a measured 8.9 (Afanas'ev and Stesmans, 2000)."], "this_stack": {"electron_barrier_ev": 3.785, "hole_barrier_ev": 5.761, "r2scan_gap_at_one_k_point_ev": 0.694}, "mean_of_all_stacks": {"electron_barrier_ev": 4.119, "hole_barrier_ev": 5.427, "percent_with_a_gap": 90.0}, "partly_crystallised": false, "strongest_bragg_peak_of_the_cations": 0.177, "mean_atom_of_the_channel_faces": {"bonds_to_insulator_anions": 2.0, "bonds_to_insulator_cations": 0.0, "bonds_along_the_face": 0.0, "share_with_under_four_bonds": 0.125}, "largest_force_left_ev_angstrom": 0.369, "quench_ps": 13.8, "structure_from_learned_potential": {"lattice_angstrom": [[11.106, 0.0, 0.0], [0.0, 11.106, 0.0], [0.0, 0.0, 34.032]], "sites_fractional": [["Si", 0.9522, 0.952, 0.4067], ["Ge", 0.3121, 0.3182, 0.4292], ["Si", 0.0105, 0.4831, 0.3972], ["Ge", 0.2125, 0.685, 0.4052], ["Si", 0.4669, 0.0176, 0.4387], ["Ge", 0.8086, 0.2771, 0.4045], ["Si", 0.527, 0.519, 0.4045], ["Ge", 0.7315, 0.7451, 0.3962], ["Si", 0.1458, 0.3564, 0.3659], ["Ge", 0.3861, 0.1307, 0.3782], ["Si", 0.1155, 0.8612, 0.3717], ["Ge", 0.3806, 0.6149, 0.3635], ["Si", 0.6361, 0.3736, 0.3687], ["Ge", 0.8863, 0.1119, 0.3624], ["Si", 0.5949, 0.8878, 0.3678], ["Ge", 0.8798, 0.6181, 0.3628], ["Si", 0.0094, 0.2476, 0.3255], ["Ge", 0.2502, 0.0008, 0.3329], ["Si", 0.0029, 0.7501, 0.3255], ["Ge", 0.2459, 0.4948, 0.3244], ["Si", 0.5068, 0.2449, 0.3302], ["Ge", 0.7372, 0.9963, 0.3263], ["Si", 0.4998, 0.7515, 0.3255], ["Ge", 0.7464, 0.4976, 0.3245], ["Si", 0.1223, 0.125, 0.2856], ["Ge", 0.3778, 0.375, 0.2856], ["Si", 0.1223, 0.625, 0.2856], ["Ge", 0.3778, 0.875, 0.2856], ["Si", 0.6223, 0.125, 0.2856], ["Ge", 0.8778, 0.375, 0.2856], ["Si", 0.6223, 0.625, 0.2856], ["Ge", 0.8778, 0.875, 0.2856], ["Si", 0.0027, 0.0, 0.2448], ["Ge", 0.2472, 0.25, 0.2448], ["Si", 0.0027, 0.5, 0.2448], ["Ge", 0.2472, 0.75, 0.2448], ["Si", 0.5027, 0.0, 0.2448], ["Ge", 0.7472, 0.25, 0.2448], ["Si", 0.5027, 0.5, 0.2448], ["Ge", 0.7472, 0.75, 0.2448], ["Si", 0.1223, 0.375, 0.204], ["Ge", 0.3778, 0.125, 0.204], ["Si", 0.1223, 0.875, 0.204], ["Ge", 0.3778, 0.625, 0.204], ["Si", 0.6223, 0.375, 0.204], ["Ge", 0.8778, 0.125, 0.204], ["Si", 0.6223, 0.875, 0.204], ["Ge", 0.8778, 0.625, 0.204], ["Si", 0.0027, 0.25, 0.1632], ["Ge", 0.2472, 0.0, 0.1632], ["Si", 0.0027, 0.75, 0.1632], ["Ge", 0.2472, 0.5, 0.1632], ["Si", 0.5027, 0.25, 0.1632], ["Ge", 0.7472, 0.0, 0.1632], ["Si", 0.5027, 0.75, 0.1632], ["Ge", 0.7472, 0.5, 0.1632], ["Si", 0.1223, 0.125, 0.1224], ["Ge", 0.3778, 0.375, 0.1224], ["Si", 0.1223, 0.625, 0.1224], ["Ge", 0.3778, 0.875, 0.1224], ["Si", 0.6223, 0.125, 0.1224], ["Ge", 0.8778, 0.375, 0.1224], ["Si", 0.6223, 0.625, 0.1224], ["Ge", 0.8778, 0.875, 0.1224], ["Si", 0.0051, 0.0015, 0.0811], ["Ge", 0.2482, 0.2472, 0.0805], ["Si", 0.0077, 0.4963, 0.081], ["Ge", 0.2461, 0.7508, 0.081], ["Si", 0.5035, 0.9976, 0.0798], ["Ge", 0.7582, 0.2422, 0.0823], ["Si", 0.5032, 0.5007, 0.0845], ["Ge", 0.7506, 0.7462, 0.0814], ["Si", 0.118, 0.3648, 0.0389], ["Ge", 0.3832, 0.1298, 0.0385], ["Si", 0.1252, 0.8812, 0.0395], ["Ge", 0.3823, 0.6219, 0.0447], ["Si", 0.6223, 0.3707, 0.0479], ["Ge", 0.8884, 0.1254, 0.0381], ["Si", 0.6277, 0.8686, 0.04], ["Ge", 0.8965, 0.6348, 0.0408], ["Si", 0.0194, 0.2303, 0.9921], ["Ge", 0.2322, 0.0265, 0.9985], ["Si", 0.9862, 0.7887, 0.9965], ["Ge", 0.2644, 0.4858, 0.0058], ["Si", 0.5504, 0.2236, 0.0051], ["Ge", 0.7585, 0.9941, 0.0002], ["Si", 0.4922, 0.7499, 0.0031], ["Ge", 0.7545, 0.4956, 0.0145], ["B", 0.5706, 0.3594, 0.6273], ["O", 0.0509, 0.5919, 0.676], ["Si", 0.282, 0.4654, 0.8109], ["O", 0.0957, 0.8292, 0.6721], ["O", 0.6412, 0.1163, 0.0102], ["B", 0.8401, 0.5394, 0.9425], ["O", 0.7938, 0.7326, 0.661], ["O", 0.2836, 0.4464, 0.6658], ["O", 0.8649, 0.0103, 0.5847], ["B", 0.0993, 0.3443, 0.6391], ["Si", 0.5321, 0.6034, 0.7276], ["B", 0.786, 0.6134, 0.8157], ["B", 0.3584, 0.8861, 0.9518], ["O", 0.9919, 0.3721, 0.887], ["B", 0.4191, 0.5014, 0.8811], ["O", 0.0087, 0.7353, 0.7365], ["O", 0.6253, 0.6555, 0.6949], ["O", 0.3422, 0.1526, 0.6646], ["O", 0.1539, 0.2407, 0.6502], ["O", 0.8708, 0.7554, 0.5882], ["Si", 0.2338, 0.9524, 0.8033], ["O", 0.5536, 0.2778, 0.961], ["O", 0.485, 0.4513, 0.6383], ["O", 0.1862, 0.5822, 0.9737], ["O", 0.9865, 0.1943, 0.5003], ["O", 0.6066, 0.9831, 0.4521], ["B", 0.0353, 0.4474, 0.5775], ["O", 0.638, 0.8936, 0.5235], ["O", 0.8412, 0.0425, 0.8751], ["B", 0.7302, 0.7185, 0.6954], ["Si", 0.4647, 0.4704, 0.5884], ["Si", 0.3069, 0.2801, 0.5609], ["O", 0.4994, 0.8113, 0.5689], ["Si", 0.3067, 0.7066, 0.7576], ["O", 0.3011, 0.337, 0.7886], ["O", 0.8222, 0.0127, 0.4929], ["Si", 0.275, 0.828, 0.473], ["O", 0.2472, 0.2114, 0.7251], ["O", 0.7495, 0.4838, 0.9632], ["Si", 0.0953, 0.7095, 0.6998], ["B", 0.9917, 0.487, 0.6839], ["O", 0.6404, 0.1842, 0.7422], ["B", 0.2626, 0.2004, 0.6383], ["O", 0.1309, 0.8737, 0.472], ["O", 0.7907, 0.8331, 0.9074], ["O", 0.8983, 0.8653, 0.7874], ["O", 0.6224, 0.6231, 0.4196], ["O", 0.1242, 0.1347, 0.9817], ["Si", 0.8834, 0.7508, 0.7589], ["O", 0.4582, 0.4942, 0.7076], ["B", 0.2746, 0.2391, 0.8978], ["Si", 0.7455, 0.7101, 0.8879], ["Si", 0.6785, 0.0036, 0.4943], ["O", 0.9056, 0.4811, 0.7127], ["B", 0.5646, 0.1348, 0.7152], ["O", 0.6114, 0.2775, 0.6523], ["O", 0.9107, 0.2962, 0.7496], ["O", 0.7204, 0.5092, 0.8207], ["O", 0.7287, 0.3729, 0.7252], ["O", 0.274, 0.9734, 0.9504], ["O", 0.3682, 0.4109, 0.9752], ["O", 0.3, 0.2001, 0.6], ["O", 0.53, 0.6794, 0.9626], ["O", 0.2818, 0.6984, 0.4521], ["O", 0.4456, 0.134, 0.7241], ["O", 0.6484, 0.6871, 0.6007], ["Si", 0.0509, 0.2529, 0.5379], ["B", 0.3421, 0.1658, 0.7045], ["B", 0.7663, 0.0136, 0.6083], ["O", 0.8759, 0.223, 0.8232], ["Si", 0.2321, 0.2163, 0.7726], ["Si", 0.4811, 0.1232, 0.5161], ["O", 0.2275, 0.6946, 0.7181], ["O", 0.7575, 0.0302, 0.9495], ["O", 0.7862, 0.7024, 0.8429], ["O", 0.392, 0.6112, 0.8976], ["O", 0.2684, 0.8225, 0.5214], ["B", 0.5748, 0.0833, 0.8673], ["O", 0.0881, 0.9479, 0.8045], ["O", 0.0089, 0.3856, 0.6626], ["O", 0.8222, 0.259, 0.8994], ["O", 0.0403, 0.7336, 0.5327], ["B", 0.5448, 0.7035, 0.5804], ["O", 0.0681, 0.9739, 0.6223], ["O", 0.9952, 0.3863, 0.5452], ["B", 0.5304, 0.9005, 0.5439], ["O", 0.279, 0.8323, 0.7804], ["O", 0.2195, 0.3502, 0.8982], ["O", 0.7999, 0.2052, 0.451], ["O", 0.3932, 0.8525, 0.9896], ["O", 0.4758, 0.6043, 0.5727], ["O", 0.7212, 0.122, 0.6208], ["B", 0.9286, 0.3023, 0.9128], ["Si", 0.757, 0.7707, 0.6168], ["O", 0.8147, 0.6006, 0.9096], ["O", 0.616, 0.988, 0.8893], ["O", 0.8536, 0.6281, 0.783], ["O", 0.6001, 0.5581, 0.7668], ["O", 0.4553, 0.0975, 0.8605], ["O", 0.939, 0.065, 0.7707], ["Si", 0.7538, 0.9732, 0.9063], ["Si", 0.0764, 0.6061, 0.9444], ["O", 0.4791, 0.4193, 0.904], ["B", 0.6475, 0.4725, 0.7905], ["B", 0.8506, 0.3821, 0.7287], ["O", 0.2852, 0.5856, 0.7842], ["O", 0.0693, 0.9629, 0.5442], ["O", 0.9871, 0.0477, 0.4413], ["Si", 0.0018, 0.7017, 0.5777], ["O", 0.9148, 0.3943, 0.4196], ["B", 0.3917, 0.4659, 0.6749], ["O", 0.6007, 0.7051, 0.8903], ["O", 0.0999, 0.7676, 0.6056], ["O", 0.1949, 0.2669, 0.531], ["Si", 0.1203, 0.8494, 0.5201], ["Si", 0.4371, 0.3388, 0.9408], ["O", 0.2521, 0.1504, 0.8715], ["B", 0.6492, 0.1577, 0.6509], ["O", 0.0393, 0.7451, 0.9538], ["O", 0.2776, 0.0826, 0.7859], ["O", 0.1519, 0.462, 0.8337], ["O", 0.4287, 0.1216, 0.4711], ["O", 0.4533, 0.9961, 0.5389], ["O", 0.4075, 0.8327, 0.9197], ["O", 0.0312, 0.1689, 0.5763], ["O", 0.1143, 0.5689, 0.9005], ["O", 0.4449, 0.7101, 0.7429], ["O", 0.6267, 0.1283, 0.5131], ["Si", 0.9, 0.1193, 0.4718], ["O", 0.7098, 0.9092, 0.6182], ["O", 0.9554, 0.5294, 0.9567], ["Si", 0.4828, 0.707, 0.9174], ["O", 0.9964, 0.5602, 0.5846], ["O", 0.6131, 0.0868, 0.681], ["O", 0.8475, 0.8549, 0.418], ["O", 0.0991, 0.5767, 0.4208], ["O", 0.0962, 0.2325, 0.789], ["O", 0.626, 0.3518, 0.7851], ["O", 0.115, 0.3898, 0.6018], ["O", 0.6541, 0.1682, 0.8528], ["O", 0.4381, 0.431, 0.4307], ["O", 0.8728, 0.871, 0.9907], ["B", 0.9771, 0.9595, 0.7875], ["B", 0.3375, 0.0642, 0.8605], ["Si", 0.0089, 0.0274, 0.5822], ["O", 0.3886, 0.4739, 0.8437], ["Si", 0.799, 0.1764, 0.8603], ["Si", 0.9551, 0.2047, 0.7831], ["O", 0.9661, 0.2805, 0.951], ["O", 0.3419, 0.419, 0.571], ["O", 0.3603, 0.2231, 0.9259], ["O", 0.5804, 0.3745, 0.5872], ["B", 0.6626, 0.3011, 0.7508], ["O", 0.3745, 0.9086, 0.4502], ["B", 0.0885, 0.8566, 0.6335], ["O", 0.4246, 0.2358, 0.5373], ["O", 0.2966, 0.9559, 0.8465], ["O", 0.7724, 0.7704, 0.7288], ["Si", 0.1185, 0.4376, 0.8788]]}, "structure_after_r2scan": {"lattice_angstrom": [[11.106, 0.0, 0.0], [0.0, 11.106, 0.0], [0.0, 0.0, 34.032]], "sites_fractional": [["Si", 0.9381, 0.9655, 0.4089], ["Ge", 0.2878, 0.3905, 0.4406], ["Si", 0.0076, 0.4927, 0.3979], ["Ge", 0.2075, 0.7006, 0.4054], ["Si", 0.4161, 0.053, 0.4422], ["Ge", 0.8018, 0.293, 0.4035], ["Si", 0.5231, 0.5354, 0.4051], ["Ge", 0.7206, 0.7608, 0.3967], ["Si", 0.1467, 0.3629, 0.3686], ["Ge", 0.4273, 0.0669, 0.3709], ["Si", 0.1028, 0.868, 0.3733], ["Ge", 0.3746, 0.6263, 0.3644], ["Si", 0.6293, 0.3832, 0.3703], ["Ge", 0.8833, 0.1251, 0.3638], ["Si", 0.5908, 0.901, 0.3616], ["Ge", 0.8718, 0.6282, 0.3641], ["Si", 0.0136, 0.251, 0.3262], ["Ge", 0.2464, 0.9926, 0.332], ["Si", 0.0004, 0.7514, 0.3256], ["Ge", 0.2469, 0.4967, 0.3249], ["Si", 0.508, 0.2443, 0.3313], ["Ge", 0.7448, 0.0035, 0.3248], ["Si", 0.4978, 0.7512, 0.3241], ["Ge", 0.7453, 0.4993, 0.3248], ["Si", 0.1223, 0.125, 0.2856], ["Ge", 0.3778, 0.375, 0.2856], ["Si", 0.1223, 0.625, 0.2856], ["Ge", 0.3778, 0.875, 0.2856], ["Si", 0.6223, 0.125, 0.2856], ["Ge", 0.8778, 0.375, 0.2856], ["Si", 0.6223, 0.625, 0.2856], ["Ge", 0.8778, 0.875, 0.2856], ["Si", 0.0027, 0.0, 0.2448], ["Ge", 0.2472, 0.25, 0.2448], ["Si", 0.0027, 0.5, 0.2448], ["Ge", 0.2472, 0.75, 0.2448], ["Si", 0.5027, 0.0, 0.2448], ["Ge", 0.7472, 0.25, 0.2448], ["Si", 0.5027, 0.5, 0.2448], ["Ge", 0.7472, 0.75, 0.2448], ["Si", 0.1223, 0.375, 0.204], ["Ge", 0.3778, 0.125, 0.204], ["Si", 0.1223, 0.875, 0.204], ["Ge", 0.3778, 0.625, 0.204], ["Si", 0.6223, 0.375, 0.204], ["Ge", 0.8778, 0.125, 0.204], ["Si", 0.6223, 0.875, 0.204], ["Ge", 0.8778, 0.625, 0.204], ["Si", 0.0027, 0.25, 0.1632], ["Ge", 0.2472, 0.0, 0.1632], ["Si", 0.0027, 0.75, 0.1632], ["Ge", 0.2472, 0.5, 0.1632], ["Si", 0.5027, 0.25, 0.1632], ["Ge", 0.7472, 0.0, 0.1632], ["Si", 0.5027, 0.75, 0.1632], ["Ge", 0.7472, 0.5, 0.1632], ["Si", 0.1223, 0.125, 0.1224], ["Ge", 0.3778, 0.375, 0.1224], ["Si", 0.1223, 0.625, 0.1224], ["Ge", 0.3778, 0.875, 0.1224], ["Si", 0.6223, 0.125, 0.1224], ["Ge", 0.8778, 0.375, 0.1224], ["Si", 0.6223, 0.625, 0.1224], ["Ge", 0.8778, 0.875, 0.1224], ["Si", 0.0011, 0.0058, 0.0817], ["Ge", 0.2455, 0.2494, 0.0809], ["Si", 0.0055, 0.4984, 0.0812], ["Ge", 0.2434, 0.7544, 0.0818], ["Si", 0.5002, 0.9997, 0.0797], ["Ge", 0.7534, 0.2468, 0.0826], ["Si", 0.4988, 0.5043, 0.0844], ["Ge", 0.7479, 0.7479, 0.0818], ["Si", 0.1174, 0.3689, 0.0388], ["Ge", 0.3773, 0.1322, 0.0382], ["Si", 0.1221, 0.8858, 0.0406], ["Ge", 0.3779, 0.6277, 0.0443], ["Si", 0.6153, 0.3728, 0.0471], ["Ge", 0.8833, 0.1305, 0.0387], ["Si", 0.6259, 0.8712, 0.0402], ["Ge", 0.8957, 0.6387, 0.041], ["Si", 0.016, 0.2353, 0.9942], ["Ge", 0.224, 0.0308, 0.9989], ["Si", 0.9811, 0.7964, 0.9989], ["Ge", 0.2612, 0.4912, 0.0058], ["Si", 0.5428, 0.2254, 0.0049], ["Ge", 0.7541, 0.9991, 0.0018], ["Si", 0.4871, 0.7579, 0.0033], ["Ge", 0.7518, 0.4989, 0.0157], ["B", 0.5239, 0.4168, 0.623], ["O", 0.0206, 0.6122, 0.678], ["Si", 0.2614, 0.4816, 0.8119], ["O", 0.0714, 0.8457, 0.6716], ["O", 0.6306, 0.1163, 0.0114], ["B", 0.8305, 0.5526, 0.944], ["O", 0.7472, 0.7677, 0.6596], ["O", 0.2468, 0.4589, 0.6696], ["O", 0.8262, 0.0592, 0.5841], ["B", 0.0506, 0.3713, 0.6401], ["Si", 0.4977, 0.6289, 0.7297], ["B", 0.7579, 0.6332, 0.8147], ["B", 0.3493, 0.89, 0.9519], ["O", 0.9771, 0.3843, 0.8896], ["B", 0.4053, 0.5009, 0.8816], ["O", 0.9717, 0.7639, 0.7357], ["O", 0.5956, 0.6802, 0.6984], ["O", 0.3014, 0.1908, 0.6627], ["O", 0.1093, 0.2673, 0.6476], ["O", 0.8159, 0.788, 0.5859], ["Si", 0.2033, 0.9767, 0.8045], ["O", 0.5417, 0.2703, 0.9594], ["O", 0.4367, 0.5038, 0.6379], ["O", 0.182, 0.5779, 0.971], ["O", 0.9492, 0.2085, 0.5032], ["O", 0.551, 0.0108, 0.4577], ["B", 0.9677, 0.4667, 0.5802], ["O", 0.5845, 0.95, 0.5316], ["O", 0.8207, 0.0601, 0.8761], ["B", 0.6935, 0.7529, 0.6958], ["Si", 0.4086, 0.5335, 0.589], ["Si", 0.2633, 0.3352, 0.5597], ["O", 0.4359, 0.8801, 0.5753], ["Si", 0.2753, 0.7282, 0.7603], ["O", 0.2749, 0.3573, 0.7868], ["O", 0.772, 0.0407, 0.4947], ["Si", 0.2314, 0.8507, 0.4748], ["O", 0.2021, 0.2345, 0.7243], ["O", 0.7406, 0.4944, 0.9643], ["Si", 0.0642, 0.7312, 0.7014], ["B", 0.9608, 0.5097, 0.6883], ["O", 0.6103, 0.2173, 0.7363], ["B", 0.2235, 0.2419, 0.6366], ["O", 0.082, 0.8695, 0.4716], ["O", 0.7725, 0.8474, 0.9072], ["O", 0.8683, 0.8889, 0.7891], ["O", 0.6162, 0.641, 0.4204], ["O", 0.1165, 0.1383, 0.9812], ["Si", 0.8469, 0.7821, 0.7583], ["O", 0.4221, 0.5236, 0.7083], ["B", 0.2537, 0.2575, 0.9009], ["Si", 0.7327, 0.7214, 0.8889], ["Si", 0.6284, 0.0449, 0.4975], ["O", 0.8886, 0.5061, 0.7205], ["B", 0.5245, 0.1803, 0.7104], ["O", 0.5645, 0.3284, 0.6452], ["O", 0.8722, 0.3169, 0.7543], ["O", 0.6925, 0.5287, 0.8196], ["O", 0.7026, 0.4075, 0.7268], ["O", 0.264, 0.9763, 0.9505], ["O", 0.3763, 0.4237, 0.9771], ["O", 0.2677, 0.2574, 0.5992], ["O", 0.525, 0.6871, 0.9627], ["O", 0.2715, 0.7286, 0.4533], ["O", 0.4079, 0.1875, 0.7219], ["O", 0.5882, 0.7467, 0.602], ["Si", 0.0098, 0.2727, 0.5403], ["B", 0.3002, 0.2043, 0.7026], ["B", 0.7251, 0.0604, 0.6065], ["O", 0.8508, 0.249, 0.828], ["Si", 0.1995, 0.2388, 0.7723], ["Si", 0.4344, 0.1802, 0.5138], ["O", 0.1928, 0.7128, 0.7216], ["O", 0.7496, 0.0396, 0.9512], ["O", 0.7768, 0.712, 0.8442], ["O", 0.3842, 0.6087, 0.9], ["O", 0.2189, 0.844, 0.5233], ["B", 0.5547, 0.1018, 0.8717], ["O", 0.0578, 0.9719, 0.8074], ["O", 0.9654, 0.4076, 0.6664], ["O", 0.8078, 0.2739, 0.9048], ["O", 0.9928, 0.7387, 0.5337], ["B", 0.4803, 0.7701, 0.5853], ["O", 0.0218, 0.9811, 0.6208], ["O", 0.9292, 0.3904, 0.5514], ["B", 0.4728, 0.9634, 0.5488], ["O", 0.2447, 0.8535, 0.7825], ["O", 0.2045, 0.371, 0.9005], ["O", 0.7746, 0.2231, 0.4499], ["O", 0.3902, 0.8611, 0.9894], ["O", 0.406, 0.6728, 0.5789], ["O", 0.67, 0.1692, 0.6139], ["B", 0.9174, 0.315, 0.9165], ["Si", 0.7089, 0.8148, 0.6167], ["O", 0.8041, 0.6168, 0.9118], ["O", 0.5975, 0.0054, 0.8927], ["O", 0.8077, 0.6574, 0.7793], ["O", 0.5574, 0.5801, 0.7697], ["O", 0.4353, 0.1126, 0.864], ["O", 0.9072, 0.0899, 0.7749], ["Si", 0.7373, 0.9875, 0.9079], ["Si", 0.0683, 0.6161, 0.9456], ["O", 0.4629, 0.4119, 0.9022], ["B", 0.6131, 0.4936, 0.7911], ["B", 0.8235, 0.4092, 0.7335], ["O", 0.263, 0.6061, 0.7868], ["O", 0.0104, 0.9683, 0.5424], ["O", 0.9565, 0.0568, 0.4465], ["Si", 0.941, 0.7171, 0.5779], ["O", 0.9121, 0.4042, 0.4209], ["B", 0.3526, 0.4944, 0.6763], ["O", 0.5879, 0.7109, 0.8896], ["O", 0.0408, 0.771, 0.6076], ["O", 0.1469, 0.3183, 0.5318], ["Si", 0.0695, 0.8554, 0.5199], ["Si", 0.4265, 0.3411, 0.942], ["O", 0.2328, 0.1735, 0.8727], ["B", 0.5995, 0.2072, 0.6442], ["O", 0.0397, 0.7546, 0.9568], ["O", 0.2448, 0.104, 0.7845], ["O", 0.1325, 0.4749, 0.8349], ["O", 0.3842, 0.1752, 0.4682], ["O", 0.3988, 0.0584, 0.5388], ["O", 0.393, 0.8321, 0.9196], ["O", 0.022, 0.1769, 0.5758], ["O", 0.0957, 0.5868, 0.9001], ["O", 0.4115, 0.7379, 0.7436], ["O", 0.5801, 0.1776, 0.5114], ["Si", 0.8647, 0.1346, 0.4733], ["O", 0.6767, 0.9566, 0.6202], ["O", 0.9459, 0.5414, 0.9577], ["Si", 0.4726, 0.7094, 0.9181], ["O", 0.9162, 0.5766, 0.5839], ["O", 0.563, 0.1374, 0.6743], ["O", 0.8317, 0.8688, 0.4194], ["O", 0.1045, 0.5806, 0.422], ["O", 0.0667, 0.2573, 0.7908], ["O", 0.5915, 0.3731, 0.7843], ["O", 0.0596, 0.4275, 0.6041], ["O", 0.6324, 0.1906, 0.8586], ["O", 0.4326, 0.4624, 0.4363], ["O", 0.8675, 0.8766, 0.9905], ["B", 0.9465, 0.9838, 0.7906], ["B", 0.3166, 0.086, 0.862], ["Si", 0.9699, 0.043, 0.5812], ["O", 0.3709, 0.4832, 0.8436], ["Si", 0.7777, 0.1969, 0.8653], ["Si", 0.925, 0.2292, 0.7875], ["O", 0.9612, 0.2914, 0.9537], ["O", 0.2909, 0.4761, 0.57], ["O", 0.3321, 0.2346, 0.9306], ["O", 0.5297, 0.4457, 0.5838], ["B", 0.6325, 0.3299, 0.7496], ["O", 0.3132, 0.9574, 0.4565], ["B", 0.0446, 0.8657, 0.6334], ["O", 0.3787, 0.2972, 0.5333], ["O", 0.2728, 0.9812, 0.8463], ["O", 0.7406, 0.8123, 0.7272], ["Si", 0.1011, 0.4537, 0.8804]]}, "definitions": "The barrier for holes is the channel's valence edge less the insulator's, and that for electrons is the insulator's conduction edge less the channel's. By our own rule, the glass's valence edge passes over one filled level for every 20 anions, which in oxides usually puts it 0.2 to 0.7 eV under the highest, and with nitrogen can put it further. Its conduction edge passes over up to as many empty levels that are spread over fewer than ten atoms.", "run_times": ["r²SCAN and HSE06 on the channel's crystal in our DFT code (8 atoms): 40 s on 16 vCPUs (AMD EPYC).", "melt, quench and vibrations of the glass with PET-MAD, 6 runs (121 atoms): 1,122 to 1,188 s each on 4 vCPUs (Intel Xeon).", "r²SCAN relaxation of the glass in our DFT code, 6 runs (121 atoms): 136 to 361 s each on 16 vCPUs (AMD EPYC, Intel Xeon).", "levels of the glass in our DFT code, once with HSE06 and twice with dielectric-dependent PBE0, 6 runs (121 atoms): 180 to 384 s each on 16 vCPUs (AMD EPYC, Intel Xeon).", "melt and quench of the insulator on the channel with PET-MAD, 10 runs (247 atoms): 1,205 to 1,570 s each on 16 vCPUs (AMD EPYC, Intel Xeon).", "r²SCAN relaxation of the stack in our DFT code, 10 runs (247 atoms): 220 to 600 s each on 16 vCPUs (AMD EPYC, Intel Xeon)."]}